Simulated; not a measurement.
{"property": "cleavage", "host": "VC", "host_structure": "rock-salt", "plane": "(1 0 0)", "series": ["The cleavage of rock-salt VC", "The cleavage of rock-salt crystals on (1 0 0)"], "definition": "The work of separation is the energy to part the crystal at a cut, per unit area, and so is the sum of the two new faces' energies. The rigid one moves the two sides apart with no atom relaxed, and the traction is its slope with the opening. The cut is the one with the lowest relaxed work that was found in the plane's own cell, and the lowest work also counts any wider cell that was searched. Griffith's toughness is the stress intensity at which a sharp mode-I crack on this plane releases the lowest work, by anisotropic elasticity in plane strain. It is given as a range over the directions of the crack's front. It leaves out lattice trapping and plastic flow, so a ductile metal's real toughness is far higher. The z axis is the plane's normal, so a slab's upper face is (1 0 0).", "method": "r²SCAN in VASP 6.6.1 (a patched build), on 16 atoms that are 16.6 Å thick, in a cell of 2.93 × 2.93 Å, with about 12.5 Å of vacuum once they're apart. The learned potential PET-MAD ranked 2 cuts of the plane's own cell, and searched the lowest for other forms, in 34 relaxations from shakes and bursts of heat. It searched 2 doubled cells and the 2×2 one likewise, for reconstructions and stepped cuts, in 407 more. r²SCAN then relaxed the starts that are listed, and every value and structure here is DFT's. No atom was added or removed, and a reconstruction of a longer period would be missed. Proposed forms in which a layer peels off were left out, since in a metastable crystal they begin another phase. So were clean faces on which the search's heat or hard shakes had put an atom on another element's site, or sunk one metal below another, which takes diffusion. The slab's middle, with 4 of its atoms, was held as in the crystal. The rest was relaxed on 98 k-points, and the energy is on 256 k-points, with Methfessel–Paxton smearing of 0.2 eV and, where its faces differ, a dipole correction. A relaxation had that only if the slab has a gap and its two vacuum levels differ by over 1 eV. The closed cell has the same points in the plane, and its cut was opened by lengthening its third vector, with fewer points along that as it opens, which can move the curve's tail by up to 3% of the work. All values are from plane waves to 600 eV and the PAW datasets V_sv_GW and C_GW_new. Stresses were corrected for the basis's Pulay stress. Moments, parallel on each face, were tried on any d elements among the atoms that lose bonds, and then also on any C or N that loses about three or more. A magnetic state is given if it's over 4 meV lower, so where moments are just setting in, a traction can be too high by a few per cent of the peak. PBEsol, RPBE and r²SCAN+rVV10 repeated the key energies, and the traction at r²SCAN's peak, as single points on its structures, strained to their own lattices, but for r²SCAN+rVV10, which is on r²SCAN's. The other functionals had the starting moments of r²SCAN's magnetic states, and tried no others. Bader's charges are from critic2. Neighbours are listed out to 2.53 Å, or to 1.22 times the nearest one's distance if that is more, and gaps are those on the k-mesh. There is no spin–orbit coupling, zero-point motion or temperature.", "known_errors": "The main method missed its check against published measurements, most of them taken from abstracts or at second hand: Griffith's toughness was off by 64% (1.3 MPa√m) at the median of 12 measured planes of metallic crystals, and too low in 9, as plastic flow adds to the real one, and the order was right in 60% of the pairs whose measurements differ by over 30%. The plane of lowest toughness was one that is seen to cleave most readily in 36 of 47 crystals. In a sample of planes, a finer k-mesh or a thicker slab moved the work by under 1%, but by 3% where a face reconstructs deeply. Single points in a second code, our DFT code, on the same structures gave most works within 2%, and all within about 4%. With dispersion a slab still attracts its images: twice the vacuum raised such functionals' works by up to 0.013 J/m², which is 3% of a layered crystal's. A harder search of the wider cells was then added wherever a wider form competes, except in metallic elements, but such a plane may have a still lower one. The traction is that of the cut of the lowest rigid work, and on the learned potential another cut's peak is over 10% lower in 4% of planes.", "rigid_work_of_separation_J_per_m2": {"r2SCAN": 3.54, "PBEsol": 3.85, "RPBE": 2.83, "r2SCAN+rVV10": 4.23}, "relaxed_work_of_separation_J_per_m2": {"r2SCAN": 2.69, "PBEsol": 3.03, "RPBE": 2.01, "r2SCAN+rVV10": 3.37}, "agreement_on_the_lowest_work": "The methods span 1.36 J/m², or 49% of their mean size.", "peak_traction_GPa": {"r2SCAN": 32.0, "PBEsol": 35.6, "RPBE": 29.0, "r2SCAN+rVV10": 33.9}, "agreement_on_the_traction": "The methods span 6.6 GPa, or 20% of their mean size.", "opening_at_the_peak_r2SCAN_ang": 0.36, "Griffith_toughness_r2SCAN_MPa_sqrt_m": [1.25, 1.26], "stiffness_along_the_normal_r2SCAN_GPa": 663, "cut": {"bonds_broken_in_the_cell": "2 V–C of 2.07 Å", "outermost_atoms": "1 V + 1 C on both faces", "gap_between_its_atomic_planes_ang": 2.07, "bonds_broken_per_nm2": 23.3, "rigid_work_per_broken_bond_r2SCAN_eV": 0.95}, "perfect_crystal_r2SCAN": {"space_group": "Fm-3m (225)", "conventional_cell_to_which_the_indices_refer": {"a_ang": 4.145}, "atoms": [{"element": "V", "neighbours_ang": "6 C at 2.072", "bader_charge_e": 1.6}, {"element": "C", "neighbours_ang": "6 V at 2.072", "bader_charge_e": -1.6}]}, "rigid_opening_r2SCAN": {"columns": ["opening_ang", "energy_J_per_m2", "traction_GPa"], "rows": ["0 | 0.0 | 0.03", "0.15 | 0.207 | 23.9", "0.3 | 0.638 | 31.6", "0.36 | 0.829 | 32.0", "0.45 | 1.116 | 31.2", "0.6 | 1.561 | 27.7", "0.8 | 2.053 | 21.7", "1.05 | 2.51 | 14.9", "1.4 | 2.916 | 8.67", "1.9 | 3.223 | 4.22", "2.6 | 3.418 | 1.7", "3.6 | 3.514 | 0.36", "apart | 3.544 | –"]}, "starts_on_the_coarser_mesh_r2SCAN": [{"start": "the rigid cut", "work_J_per_m2": 2.69, "ended": "as the one given"}, {"start": "a shake of the best", "work_J_per_m2": 2.69}], "relaxed_slab_r2SCAN": {"work_function_eV": 4.27, "outermost_atoms_of_either_face": [{"element": "C", "depth_ang": 0.0, "moved_outwards_ang": 0.03, "moved_sideways_ang": 0.0, "neighbours_ang": "4 V at 2.080, 1 V at 2.166", "bader_charge_e": -1.5}, {"element": "V", "depth_ang": 0.18, "moved_outwards_ang": -0.14, "moved_sideways_ang": 0.0, "neighbours_ang": "1 C at 1.918, 4 C at 2.080", "bader_charge_e": 1.57}, {"element": "C", "depth_ang": 2.09, "moved_outwards_ang": 0.01, "moved_sideways_ang": 0.0, "neighbours_ang": "1 V at 1.918, 4 V at 2.074, 1 V at 2.084", "bader_charge_e": -1.62}, {"element": "V", "depth_ang": 2.17, "moved_outwards_ang": -0.06, "moved_sideways_ang": 0.0, "neighbours_ang": "1 C at 2.024, 4 C at 2.074, 1 C at 2.166", "bader_charge_e": 1.57}], "structure": {"cell_ang": [[2.931, 0.0, 0.0], [0.0, 2.931, 0.0], [0.0, 0.0, 27.0]], "atoms_ang": ["V 1.465 1.465 6.394", "C -2.931 0.000 6.219", "V 2.931 2.931 8.385", "C -1.465 1.465 8.312", "V 4.396 4.396 10.396", "C 0.000 2.931 10.409", "V 5.861 5.861 12.467", "C 1.465 4.396 12.467", "V 7.327 7.327 14.539", "C 2.931 5.861 14.539", "V 8.792 8.792 16.610", "C 4.396 7.327 16.597", "V 10.257 10.257 18.621", "C 5.861 8.792 18.694", "V 11.723 11.723 20.612", "C 7.327 10.257 20.787"]}}, "run_times": ["r²SCAN relaxation of the crystal, in VASP (2 atoms): 183 s on 16 vCPUs (AMD EPYC).", "a search of cuts and their faces on the learned potential PET-MAD (16 atoms): 94 s on 16 vCPUs (AMD EPYC).", "r²SCAN relaxation of a slab, in VASP (16 atoms): 824 s on 16 vCPUs (Intel Xeon).", "r²SCAN trial of moments, in VASP (16 atoms): 552 s on 16 vCPUs (Intel Xeon).", "r²SCAN relaxation of a slab, from a shake, in VASP (16 atoms): 1,613 s on 16 vCPUs (AMD EPYC).", "r²SCAN single point of the closed cell, in VASP (16 atoms): 429 s on 16 vCPUs (AMD EPYC).", "r²SCAN single point of a slab, in VASP, 2 runs (16 atoms): 283 to 1,467 s each on 16 vCPUs (AMD EPYC, Intel Xeon).", "r²SCAN single point of a partly opened cut, in VASP, 11 runs (16 atoms): 400 to 670 s each on 16 vCPUs (AMD EPYC, Intel Xeon).", "PBEsol relaxation of the crystal, in VASP (2 atoms): 30 s on 16 vCPUs (Intel Xeon).", "PBEsol single point of the closed cell, in VASP (16 atoms): 241 s on 16 vCPUs (Intel Xeon).", "PBEsol single point of a slab, in VASP, 2 runs (16 atoms): 303 s each on 16 vCPUs (AMD EPYC, Intel Xeon).", "PBEsol single point of a partly opened cut, in VASP (16 atoms): 317 s on 16 vCPUs (AMD EPYC).", "RPBE relaxation of the crystal, in VASP (2 atoms): 38 s on 16 vCPUs (AMD EPYC).", "RPBE single point of the closed cell, in VASP (16 atoms): 371 s on 16 vCPUs (AMD EPYC).", "RPBE single point of a slab, in VASP, 2 runs (16 atoms): 236 to 358 s each on 16 vCPUs (AMD EPYC).", "RPBE single point of a partly opened cut, in VASP (16 atoms): 251 s on 16 vCPUs (AMD EPYC).", "r²SCAN+rVV10 single point of the closed cell, in VASP (16 atoms): 538 s on 16 vCPUs (AMD EPYC).", "r²SCAN+rVV10 single point of a slab, in VASP, 2 runs (16 atoms): 610 to 746 s each on 16 vCPUs (AMD EPYC).", "r²SCAN+rVV10 single point of a partly opened cut, in VASP (16 atoms): 492 s on 16 vCPUs (Intel Xeon).", "a search of faces in a wider cell on the learned potential PET-MAD, 3 runs (32 to 64 atoms): 326 to 935 s each on 16 vCPUs (AMD EPYC).", "r²SCAN phonons and stiffness of the unstrained crystal, in VASP (32 atoms): 2,044 s on 32 vCPUs (Intel Xeon)."]}